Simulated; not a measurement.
{"material": "amorphous SiO₂/largely crystalline HfO₂ with an oxide layer of 50% Ga and 50% Sr", "family": "dipole layers between amorphous silica and largely crystalline hafnia", "design": {"dopant": "Sr", "codopant": "Ga", "share": 50}, "added_cations_1e14_per_cm2": {"Ga": 3.63, "Sr": 3.63}, "method": "Learned potentials made this structure. NEP89 quenched the two films, and PET-MAD relaxed them, and then, with every mass set to 25 u, melted the middle of the stack at 5000 K, held it at 3200 K for 4.5 ps, cooled it to 1400 K in 9 ps and then to 100 K, and relaxed it. r²SCAN at 500 eV (PAW, Γ point, dipole correction) then relaxed it for up to 12 steps, towards 0.12 eV/Å. Atoms tagged 0 stayed where the potentials put them, and those tagged 2 moved as one body. The undoped stacks' and crystalline oxides' values were calculated beforehand in the DFT code, with the same PAW files. A threshold shift is the vacuum step of a blank, which is the same stack with a layer of HfO₂, less this stack's.", "check_against_measurements": "This method missed its check: for six elements, differences between mean shifts were 0.32 V off, where 0.25 was allowed and predicting no change gives 0.44. That supports a large change's direction, and not its size. The other quantities are unchecked. No measured shift was compared for Ga. Measured with Sr alone, in other stacks: the most negative of five caps of unknown dose (Kirsch et al., Applied Physics Letters, 2008), whose shifts were 0.25 to 0.6 V in size (Sivasubramani et al., VLSI Symposium 2007).", "limits": "There is no silicon channel, gate metal or fixed charge, and the layer was put at the interface by hand. The potentials have no explicit long-range electrostatics. PET-MAD's energies favour large dipoles more than r²SCAN's do, so it probably exaggerates differences between layers. The slab's free faces can set its gap. The melt's height is fixed by an assumed volume for each oxide, which the added thickness mostly repeats.", "note": "This is one small glass. Its step scatters from glass to glass by 0.6 to 1.2 V, depending on the layer, so only the mean of many is a prediction. A state's shares are as the DFT code divides it among the atoms, and another division would give other shares.", "zero_of_the_shifts": "The blank only adds HfO₂ to HfO₂, which should shift nothing, yet its vacuum step lies 0.26 ± 0.05 V from that of the stack with no layer, for an unknown cause. So the zero of these shifts is unsure by about that much, and those from the blank were mostly more negative than the measured ones.", "threshold_shift_of_all_cells_V": {"mean": -0.615, "standard_error": 0.08, "cells": 128, "mean_from_the_stack_with_no_layer": -0.35}, "r2SCAN": {"vacuum_step_hafnia_less_silica_eV": -1.543, "slab_gap_eV": 4.025, "highest_filled_state_shares": {"O": 0.94, "Si": 0.0, "Hf": 0.03, "Ga": 0.01, "Sr": 0.01}, "lowest_empty_state_shares": {"O": 0.41, "Si": 0.0, "Hf": 0.57, "Ga": 0.02, "Sr": 0.0}, "threshold_shift_V": -0.05, "largest_force_left_eV_per_angstrom": 0.934, "dopants": {"Ga": {"effective_coordination_number": 3.95, "oxygen_bond_angstrom": 1.861, "share_of_its_oxygens_on_Si": 0.07, "share_of_its_oxygens_on_Hf": 0.8}, "Sr": {"effective_coordination_number": 5.01, "oxygen_bond_angstrom": 2.527, "share_of_its_oxygens_on_Si": 0.47, "share_of_its_oxygens_on_Hf": 0.59}}, "Si_O_Si_bridges": 47, "oxygens_on_one_Si": 4, "O_O_bonds": 0}, "structure_from_the_learned_potentials": {"cell_angstrom": [10.5, 10.5, 29.0], "elements": "O O O Si O Si O Si O O O Si Si O Si O Si O O Si O O O Si Si O O O Si Si O Si O Si O Si O Si O Si O O Si O Si O O O O Si O O O O O O O O O O Si O Si O Si O O O O O Si O O O O O Hf O Hf Hf Hf Hf O O O O Hf O O Hf O O Hf O O Hf O O Hf O O O Hf O O O O Hf O Hf Hf O O O Hf O Hf O Hf O Hf O O Hf O O O O O O O O O O Hf Hf O Hf O Hf O O Hf O O O Ga O O Ga O O O Sr Ga Sr O O Sr Sr Ga O", "tags": "000101100101110000010110110111000110101010011011010010101100001101010001111121112211212122222212221121112121221222111212111222212112112122122112111111111111111111", "positions_angstrom": [[5.747, 2.725, 7.685], [1.735, 3.892, 5.716], [0.318, 4.396, 7.863], [6.594, 2.742, 9.08], [6.294, 5.914, 7.545], [0.279, 0.893, 12.749], [1.385, 4.058, 10.256], [0.259, 4.372, 6.235], [9.318, 0.576, 5.454], [8.105, 5.634, 12.245], [5.131, 6.697, 5.449], [9.963, 8.85, 11.308], [0.636, 5.15, 9.258], [9.445, 3.243, 10.826], [8.843, 1.992, 6.115], [10.344, 5.91, 5.832], [7.461, 5.685, 8.647], [9.013, 8.357, 6.094], [1.593, 8.544, 7.818], [6.768, 9.205, 10.994], [6.5, 4.325, 5.494], [5.842, 8.962, 9.651], [9.226, 1.306, 12.518], [5.953, 2.95, 6.096], [1.702, 7.982, 9.306], [6.53, 7.938, 11.993], [3.918, 0.04, 8.681], [9.882, 5.725, 10.141], [9.638, 5.908, 11.759], [4.349, 8.978, 9.017], [9.634, 3.344, 5.625], [9.035, 6.769, 6.296], [1.346, 0.962, 8.487], [0.413, 3.458, 11.445], [4.649, 2.019, 12.594], [6.416, 5.857, 5.916], [0.39, 8.516, 10.034], [2.049, 9.017, 6.336], [7.586, 1.591, 9.625], [10.226, 0.905, 8.518], [6.953, 6.34, 10.039], [4.352, 7.884, 7.788], [3.193, 3.701, 6.444], [1.708, 6.356, 9.167], [6.724, 6.355, 11.664], [0.735, 9.336, 5.478], [3.126, 8.43, 9.974], [5.491, 5.523, 12.283], [9.304, 1.963, 7.684], [5.845, 1.695, 11.622], [8.743, 6.346, 7.869], [9.842, 10.011, 7.791], [2.605, 4.013, 13.351], [4.4, 3.028, 5.531], [8.416, 9.239, 10.871], [3.531, 5.275, 6.925], [5.389, 2.55, 10.202], [1.116, 2.101, 11.95], [7.236, 1.981, 5.78], [2.794, 10.474, 6.443], [9.833, 9.723, 6.191], [7.792, 6.409, 5.341], [8.648, 1.808, 10.964], [7.274, 2.411, 11.927], [3.943, 6.858, 6.551], [9.837, 0.904, 10.086], [7.516, 4.09, 8.964], [9.938, 7.438, 12.144], [2.828, 7.73, 5.738], [3.059, 2.506, 7.566], [2.815, 0.906, 7.796], [6.17, 0.09, 11.566], [3.671, 6.353, 14.731], [5.746, 2.831, 20.064], [0.17, 5.078, 18.364], [7.711, 10.198, 18.885], [0.448, 5.629, 23.229], [9.23, 2.46, 19.887], [9.207, 3.682, 17.729], [1.973, 9.571, 18.275], [2.199, 8.294, 22.124], [7.447, 5.63, 23.229], [9.649, 2.84, 15.861], [8.046, 4.95, 18.966], [7.449, 6.882, 21.645], [3.874, 8.571, 18.156], [9.197, 8.293, 22.127], [7.533, 2.519, 17.746], [7.446, 4.158, 21.841], [5.695, 3.042, 22.131], [0.447, 9.408, 21.841], [9.196, 4.482, 23.656], [7.449, 0.378, 23.235], [7.445, 1.632, 21.653], [2.452, 0.49, 19.565], [0.448, 0.377, 23.235], [5.702, 9.73, 23.656], [2.198, 4.48, 23.658], [1.998, 3.97, 18.145], [2.116, 2.978, 20.024], [7.45, 9.411, 21.837], [5.721, 8.203, 20.04], [7.299, 6.599, 19.53], [6.016, 9.452, 16.242], [5.692, 1.674, 23.607], [9.213, 7.694, 19.828], [2.196, 6.922, 23.596], [0.557, 6.765, 19.43], [5.697, 6.925, 23.598], [3.946, 5.63, 23.227], [7.332, 1.607, 19.459], [3.944, 4.157, 21.838], [9.195, 9.729, 23.659], [9.199, 1.672, 23.607], [2.041, 5.299, 14.656], [0.533, 8.01, 17.858], [5.834, 9.348, 18.2], [2.195, 1.67, 23.609], [9.183, 9.118, 17.921], [5.695, 4.484, 23.653], [3.939, 1.871, 19.536], [5.432, 5.873, 19.016], [7.296, 7.804, 17.895], [2.195, 3.04, 22.133], [0.447, 6.881, 21.643], [3.948, 6.882, 21.643], [2.2, 9.728, 23.654], [8.395, 5.006, 16.343], [9.2, 6.923, 23.601], [0.548, 2.425, 17.975], [2.091, 8.089, 20.028], [0.447, 1.63, 21.651], [2.502, 5.756, 19.007], [2.119, 4.037, 16.152], [9.195, 3.042, 22.132], [3.952, 7.06, 19.534], [3.944, 1.631, 21.651], [5.7, 8.294, 22.124], [0.077, 10.288, 18.981], [3.95, 0.377, 23.234], [3.952, 9.41, 21.84], [5.358, 0.646, 18.843], [0.288, 1.23, 16.15], [0.447, 4.157, 21.841], [0.293, 6.188, 14.786], [5.581, 3.925, 14.916], [6.995, 8.035, 15.779], [0.092, 4.751, 12.452], [0.859, 1.002, 14.234], [0.511, 1.483, 19.69], [0.338, 9.865, 12.212], [8.851, 8.085, 15.97], [6.708, 6.616, 14.761], [3.644, 2.276, 14.74], [9.352, 6.378, 15.744], [7.979, 3.522, 14.173], [9.395, 0.002, 16.552], [3.807, 3.046, 17.941], [3.729, 3.973, 11.356], [5.916, 4.263, 17.337], [5.252, 5.612, 14.249], [2.019, 0.266, 16.732]]}, "structure_after_r2SCAN": {"cell_angstrom": [10.5, 10.5, 29.0], "elements": "O O O Si O Si O Si O O O Si Si O Si O Si O O Si O O O Si Si O O O Si Si O Si O Si O Si O Si O Si O O Si O Si O O O O Si O O O O O O O O O O Si O Si O Si O O O O O Si O O O O O Hf O Hf Hf Hf Hf O O O O Hf O O Hf O O Hf O O Hf O O Hf O O O Hf O O O O Hf O Hf Hf O O O Hf O Hf O Hf O Hf O O Hf O O O O O O O O O O Hf Hf O Hf O Hf O O Hf O O O Ga O O Ga O O O Sr Ga Sr O O Sr Sr Ga O", "tags": "000101100101110000010110110111000110101010011011010010101100001101010001111121112211212122222212221121112121221222111212111222212112112122122112111111111111111111", "positions_angstrom": [[5.747, 2.725, 7.685], [1.735, 3.892, 5.716], [0.318, 4.396, 7.863], [6.586, 2.75, 9.087], [6.294, 5.914, 7.545], [0.13, 0.752, 12.661], [1.318, 4.027, 10.328], [0.259, 4.372, 6.235], [9.318, 0.576, 5.454], [7.905, 5.589, 12.246], [5.131, 6.697, 5.449], [9.84, 8.803, 11.243], [0.561, 5.078, 9.317], [9.521, 3.221, 11.188], [8.843, 1.992, 6.115], [10.344, 5.91, 5.832], [7.461, 5.685, 8.647], [9.013, 8.357, 6.094], [1.593, 8.544, 7.818], [6.708, 9.238, 10.98], [6.5, 4.325, 5.494], [5.778, 8.964, 9.661], [9.052, 1.05, 12.433], [5.953, 2.95, 6.096], [1.636, 7.95, 9.301], [6.471, 7.971, 11.99], [3.918, 0.04, 8.681], [9.738, 5.615, 10.122], [9.437, 5.854, 11.718], [4.295, 8.969, 9.019], [9.634, 3.344, 5.625], [9.035, 6.769, 6.296], [1.346, 0.962, 8.487], [0.602, 3.409, 11.735], [4.585, 2.085, 12.564], [6.416, 5.857, 5.916], [0.304, 8.479, 9.993], [2.049, 9.017, 6.336], [7.581, 1.628, 9.656], [10.226, 0.905, 8.518], [6.939, 6.387, 10.006], [4.352, 7.884, 7.788], [3.193, 3.701, 6.444], [1.603, 6.321, 9.208], [6.604, 6.397, 11.607], [0.735, 9.336, 5.478], [3.067, 8.398, 9.959], [5.308, 5.588, 12.11], [9.304, 1.963, 7.684], [5.795, 1.719, 11.609], [8.743, 6.346, 7.869], [9.842, 10.011, 7.791], [1.947, 3.715, 12.904], [4.4, 3.028, 5.531], [8.331, 9.258, 10.762], [3.531, 5.275, 6.925], [5.356, 2.569, 10.177], [1.046, 1.828, 11.856], [7.236, 1.981, 5.78], [2.794, 10.474, 6.443], [9.833, 9.723, 6.191], [7.792, 6.409, 5.341], [8.651, 1.83, 11.004], [7.212, 2.446, 11.932], [3.943, 6.858, 6.551], [9.81, 0.954, 10.056], [7.516, 4.09, 8.964], [9.668, 7.404, 12.044], [2.828, 7.73, 5.738], [3.059, 2.506, 7.566], [2.815, 0.906, 7.796], [6.097, 0.111, 11.573], [2.978, 6.321, 13.857], [5.221, 3.026, 19.837], [-0.334, 5.27, 18.106], [7.187, 10.409, 18.657], [-0.08, 5.807, 23.0], [8.701, 2.664, 19.65], [8.701, 3.871, 17.512], [1.474, 9.756, 18.091], [1.671, 8.471, 21.896], [6.919, 5.808, 23.0], [9.186, 2.998, 15.645], [7.551, 5.171, 18.728], [6.921, 7.06, 21.417], [3.362, 8.741, 17.926], [8.67, 8.471, 21.898], [7.011, 2.724, 17.512], [6.918, 4.336, 21.613], [5.167, 3.22, 21.902], [-0.081, 9.586, 21.613], [8.668, 4.66, 23.428], [6.921, 0.555, 23.006], [6.918, 1.809, 21.425], [1.94, 0.673, 19.389], [-0.08, 0.554, 23.007], [5.174, 9.908, 23.428], [1.67, 4.657, 23.43], [1.495, 4.167, 17.822], [1.581, 3.184, 19.77], [6.922, 9.588, 21.609], [5.195, 8.401, 19.808], [6.787, 6.805, 19.31], [5.519, 9.675, 16.032], [5.164, 1.852, 23.379], [8.697, 7.889, 19.602], [1.668, 7.1, 23.368], [0.04, 6.948, 19.189], [5.169, 7.102, 23.37], [3.418, 5.807, 22.998], [6.806, 1.811, 19.231], [3.416, 4.334, 21.61], [8.668, 9.906, 23.431], [8.671, 1.85, 23.379], [1.408, 5.22, 14.219], [0.014, 8.219, 17.65], [5.302, 9.564, 17.987], [1.667, 1.847, 23.381], [8.674, 9.332, 17.695], [5.167, 4.662, 23.424], [3.416, 2.084, 19.31], [4.926, 6.065, 18.799], [6.774, 8.012, 17.676], [1.667, 3.217, 21.905], [-0.081, 7.059, 21.415], [3.42, 7.06, 21.415], [1.672, 9.905, 23.426], [7.905, 5.18, 16.106], [8.672, 7.1, 23.372], [0.044, 2.629, 17.761], [1.572, 8.257, 19.806], [-0.081, 1.807, 21.423], [2.0, 5.957, 18.681], [1.62, 4.052, 15.796], [8.668, 3.219, 21.904], [3.433, 7.235, 19.306], [3.416, 1.808, 21.423], [5.172, 8.471, 21.896], [-0.434, 10.513, 18.744], [3.422, 0.554, 23.006], [3.424, 9.587, 21.612], [4.82, 0.856, 18.603], [-0.184, 1.396, 15.982], [-0.08, 4.334, 21.613], [-0.065, 6.333, 14.788], [4.938, 4.084, 14.73], [6.495, 8.223, 15.634], [-0.026, 4.915, 12.536], [0.584, 1.024, 14.178], [0.036, 1.696, 19.475], [0.255, 9.704, 12.22], [8.347, 8.249, 15.743], [6.001, 6.763, 14.756], [3.2, 2.178, 14.561], [8.895, 6.557, 15.559], [7.396, 3.616, 14.102], [8.89, 0.184, 16.313], [3.301, 3.269, 17.718], [3.676, 3.988, 11.225], [5.398, 4.468, 17.114], [4.72, 5.744, 13.99], [1.582, 0.492, 16.602]]}, "run_times": ["melt and quench of 2 cells with the learned potential PET-MAD, 64 runs (162 atoms): 2,303 to 5,479 s each on 4 vCPUs (AMD EPYC, Intel Xeon).", "r²SCAN relaxation, 128 runs (162 atoms): 106 to 926 s each on 16 vCPUs (AMD EPYC, Intel Xeon).", "HSE06 single point, 4 runs (162 atoms): 407 to 569 s each on 16 vCPUs (AMD EPYC)."]}